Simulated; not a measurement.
{"material": "amorphous Zr₅₁Ca₂₈Ti₁₆P₅", "nominal_atomic_percent": {"Ca": 28.0, "P": 5.0, "Ti": 16.0, "Zr": 51.0}, "how_its_cells_were_made": "The learned potential PET-MAD-S 1.6 cooled 6 melts of about 100 atoms (starting temperature 1900 to 2400 K) at 21 to 27 K/ps, with its pressure corrected to DFT's, to 45% of their starting temperature, and then to 300 K in a few ps. VASP, in r²SCAN at one k-point, without spin, then relaxed each glass's atoms and volume at 0 K. So fast a quench leaves more disorder than a real glass has, and the composition may really crystallise or unmix.", "caution": "Some of these results are doubtful; see the notes after them.", "cell": "Number 3 of 6. One cell's values scatter about the glass's.", "atoms_in_the_cell": {"Ca": 28, "P": 4, "Ti": 16, "Zr": 51}, "structure": {"method": "A learned potential's quench, relaxed in r²SCAN by VASP.", "cubic_cell_side_angstrom": 13.803, "positions_angstrom": {"Ca": [[3.71, 0.61, 13.53], [0.33, 5.9, 10.14], [1.92, 3.81, 0.17], [4.62, 3.16, 2.75], [8.16, 3.01, 2.53], [6.88, 13.51, 11.31], [13.76, 0.74, 12.78], [5.52, 5.7, 8.96], [6.25, 6.26, 1.62], [12.37, 2.37, 1.81], [1.21, 4.17, 3.75], [13.13, 6.37, 0.11], [9.79, 1.22, 13.04], [12.19, 3.57, 11.54], [2.61, 3.72, 6.98], [8.68, 3.38, 10.14], [2.68, 3.05, 10.55], [9.75, 5.06, 0.21], [6.04, 3.29, 12.89], [7.11, 3.46, 6.16], [3.87, 6.69, 12.13], [2.68, 7.01, 1.93], [5.35, 1.47, 8.62], [4.62, 6.17, 5.06], [7.49, 6.87, 12.03], [3.51, 12.2, 10.82], [0.7, 0.23, 9.5], [2.38, 7.48, 8.01]], "P": [[12.57, 12.36, 10.93], [1.65, 6.7, 5.24], [5.48, 8.67, 0.05], [8.12, 0.27, 3.63]], "Ti": [[11.5, 10.29, 6.46], [0.02, 8.63, 6.06], [7.74, 11.07, 9.49], [10.28, 2.33, 7.56], [2.86, 11.99, 1.41], [9.62, 9.15, 8.17], [10.22, 4.55, 6.13], [10.38, 10.44, 1.84], [3.05, 10.45, 7.56], [9.28, 9.39, 10.88], [5.43, 11.8, 8.08], [5.31, 9.18, 7.17], [11.38, 4.98, 8.67], [7.21, 8.48, 9.25], [6.6, 9.92, 11.89], [9.86, 12.16, 10.98]], "Zr": [[11.24, 5.05, 3.65], [0.74, 11.51, 12.58], [8.54, 11.48, 13.53], [12.49, 10.36, 3.93], [7.77, 9.08, 1.32], [11.23, 11.57, 8.76], [5.63, 11.49, 0.34], [4.85, 11.47, 5.3], [1.31, 9.85, 2.47], [13.09, 9.53, 0.55], [7.32, 0.14, 1.03], [6.86, 13.73, 5.91], [7.49, 11.57, 3.07], [9.39, 9.57, 4.42], [10.11, 1.79, 4.69], [5.15, 13.63, 2.97], [2.75, 9.1, 4.94], [0.4, 11.55, 6.35], [6.51, 8.76, 4.2], [10.28, 13.33, 2.27], [7.8, 10.89, 6.56], [11.51, 11.93, 13.38], [1.41, 8.89, 11.32], [12.38, 8.27, 8.49], [10.78, 6.87, 10.78], [12.53, 2.81, 5.42], [12.24, 9.7, 11.19], [8.48, 6.15, 4.23], [10.29, 8.78, 13.33], [13.15, 2.86, 8.26], [7.51, 7.55, 6.53], [1.09, 1.05, 5.77], [12.18, 0.18, 7.08], [10.96, 7.42, 5.8], [4.49, 9.38, 9.94], [8.97, 13.49, 8.25], [4.02, 0.92, 5.25], [9.95, 12.56, 5.22], [10.34, 7.58, 2.28], [13.36, 7.3, 3.55], [13.58, 12.41, 1.66], [11.27, 0.76, 9.88], [0.49, 10.8, 9.24], [1.95, 0.94, 2.67], [9.12, 6.26, 8.35], [13.3, 5.64, 6.41], [2.89, 13.13, 7.38], [2.18, 12.39, 4.15], [12.84, 13.68, 4.1], [4.58, 9.8, 2.44], [3.15, 9.8, 13.37]]}}, "density": {"method": "The volume that VASP's r²SCAN gave after the learned potential's quench.", "known_error": "Against 31 measured amorphous metals it was 3% high on average, and its root-mean-square error in a change was 9%.", "g_per_cm3": 4.21}, "resistivity": {"method": "Calculated by the Kubo–Greenwood formula, in r²SCAN without spin, by our plane-wave PAW DFT code, at 500 eV on a shifted 3×3×3 mesh. The formula's delta function is broadened to a half-width of 0.1 eV at 1/e of its height. The conductivity is averaged over the axes. The structure is VASP's relaxed one, with no thermal motion, so the temperature enters only by the Fermi function. Spin–orbit coupling, localisation beyond the cell, and a real sample's impurities, voids and surfaces are left out.", "known_error": "It narrowly missed our bar on 93 measured amorphous metals with under 40% of Mn, Fe and Co. It was about 10% low on average, and the root-mean-square error of the logarithm was 26% (32% among films), against 53% for one constant. By a split made afterwards, the 71 that are based on transition metals give 21% against 28%, with 83% of clearly different pairs in the right order, where our bar is 85%. All ten that measure over 300 µΩ cm came out at 0.4 to 0.7 of that. Only one of the 93 held nitrogen, and none was a boride or phosphide of an early transition metal.", "at_300_k_microohm_cm": 204.0, "at_other_broadenings_microohm_cm": {"0.05 eV": 203.0, "0.2 eV": 201.0, "0.4 eV": 195.0}, "notes_on_the_results": {"cautions": ["The ten checked alloys that were calculated at over 200 µΩ cm came out at 0.5 to 1.4 of their measured values, and mostly too low."]}}, "density_of_states": {"method": "Our sums over the same levels, in r²SCAN without spin, by our plane-wave PAW DFT code, each broadened by exp(−x²/s²) with s = 0.15 eV, and counting both spins.", "known_error": "It wasn't checked against measurements. A measured Sommerfeld coefficient is larger than the bare one, by the electrons' coupling to vibrations and spins.", "at_the_fermi_level_per_ev_and_atom": 1.1}, "notes_on_the_results": {"caution": ["Some or all of this alloy's cells have partly unmixed, into domains about as wide as a cell. So the values can depend on the cell's size, and needn't be a uniform glass's."]}, "run_times": ["r²SCAN ground state and Kubo–Greenwood sums in our DFT code (99 atoms): 510 s on 16 vCPUs (AMD EPYC)."]}